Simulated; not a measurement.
{"material": "SnS on BiClTe", "family": "stacked monolayers of unlike semiconductors", "design": {"first": "BiClTe", "second": "SnS"}, "what": "The band offsets of one monolayer on another. The barrier for an electron is the second sheet's conduction edge less the first's, and for a hole the first's valence edge less the second's. Where a sheet's two faces are of different elements, the one named last faces the other sheet. A polar sheet's free structure may be given either way up. No sheet's stability was tested. Structures are Cartesian, in Å.", "method": "The programs are VASP 6.6.1 (our patched build r9) and our DFT code, both without spin polarisation. Each free sheet is relaxed in r²SCAN+rVV10 in VASP, within its structure type, after a rough relaxation in PBEsol. Its band edges against the vacuum are from HSE06 in VASP, plus a shift by spin–orbit coupling. Its r²SCAN edges, which are given for comparison, are also VASP's, without the coupling. For BiClTe, the spin–orbit shift is the difference between HSE06's bands with and without the coupling, in our DFT code. That sheet's bands are then interpolated onto a finer k-mesh, with the help of r²SCAN's bands with the coupling, also from our DFT code. The rise in the vacuum level across BiClTe is from HSE06 in VASP, plus what the coupling adds to it in our DFT code's HSE06. For SnS, the spin–orbit shift is from r²SCAN in VASP. A slightly strained common cell gives the spacing, the binding and the dipole that joining makes, which is added to the offsets. The stack is relaxed in r²SCAN+rVV10 in VASP, with no dipole correction, and then in our DFT code, with a dipole correction, to forces of 0.03 eV/Å. Its binding and dipole are from single points in r²SCAN+rVV10 in our DFT code, with a dipole correction and without spin–orbit coupling. The common cell stands for a twisted or incommensurate stack, on which the spacing and binding depend. The sheets' mixing of states and screening of each other are left out, as are excitons, and an alloy is one ordered cell. The check against measurements used only VASP, with spin–orbit shifts from r²SCAN, so the steps in our DFT code are untested against measurement.", "check_against_measurements": {"summary": "No barrier for electrons was scored against a measurement in this family. Five between dichalcogenides of Mo, W or Pt were missed by 0.07 eV on average (Baranowski 2017, Li 2021, Catanzaro 2023, Zhao 2024, Zhang 2025). The one that was found for another sheet, from MoS₂ into BN, is converted from two measurements for holes that disagree (Xing 2020, Huberich 2026), and the calculation is 1.3 eV under their mean. The barrier for holes failed its check, mostly through doubtful measurements that it missed by up to 2.8 eV, as from WSe₂ into SnS₂ (Zribi 2019). It was 0.4 to 0.5 eV too small into BN from three dichalcogenides (Ulstrup 2019, Sushko 2020, Magorrian 2022), and 0.4 too large from MoSe₂ into PbI₂ (Xiao 2020). From WS₂ into GaS it is 0.97 eV, against 0.58 for stoichiometric GaS and 0.92 for a sulphur-poor film (Lu 2021). The least change below is a guess from those misses. No binding energy was checked.", "properties": {"barrier for electrons": {"bar": "unchecked", "least_change_taken_as_resolved": "0.6 eV"}}, "failed": {"barrier for holes": "an error in a change of 1.12 eV, against a bar of 0.35 and 1.07 for predicting no change, mostly through three doubtful measurements among nine"}}, "first": {"name": "BiClTe", "formula": "BiTeCl", "structure_type": "octahedra, like CdI₂", "edges_against_the_facing_vacuum_eV": {"r2SCAN": {"valence": -6.131, "conduction": -3.958}, "HSE06": {"valence": -6.347, "conduction": -3.876}, "HSE06_with_spin_orbit_shift": {"valence": -5.883, "conduction": -4.546}}, "edges_in_this_cell's_zone": ["Γ", "Γ"], "gap_eV": 1.337, "least_direct_gap_eV": 1.337, "vacuum_rise_from_far_to_facing_side_eV": -1.3, "before_relaxing": {"symbols": ["Cl", "Bi", "Te"], "cell": [[3.7752, 0.0, 0.0], [-1.8876, 3.269419, 0.0], [0.0, 0.0, 17.550974]], "positions": [[0.0, 2.179613, 7.0], [0.0, 0.0, 8.489593], [1.8876, 1.089806, 10.550974]]}, "relaxed": {"symbols": ["Cl", "Bi", "Te"], "cell": [[4.247868, 0.0, 0.0], [-2.123934, 3.678762, 0.0], [0.0, 0.0, 17.38931]], "positions": [[-0.0, 2.452508, 7.0], [-0.0, 0.0, 8.623537], [2.123934, 1.226254, 10.38931]]}}, "second": {"name": "SnS", "formula": "SnS", "structure_type": "puckered, like black phosphorus", "edges_against_the_facing_vacuum_eV": {"r2SCAN": {"valence": -4.925, "conduction": -3.03}, "HSE06": {"valence": -5.128, "conduction": -2.912}, "HSE06_with_spin_orbit_shift": {"valence": -5.123, "conduction": -2.997}}, "edges_in_this_cell's_zone": ["0.56 Å⁻¹ from Γ", "0.66 Å⁻¹ from Γ"], "gap_eV": 2.126, "least_direct_gap_eV": 2.324, "vacuum_rise_from_far_to_facing_side_eV": -0.0, "before_relaxing": {"symbols": ["Sn", "S", "Sn", "S"], "cell": [[4.026, 0.0, 0.0], [0.0, 4.4408, 0.0], [0.0, 0.0, 16.5864]], "positions": [[0.0, 0.177632, 9.5864], [2.013, 2.042768, 9.5864], [2.013, 2.398032, 7.0], [0.0, -0.177632, 7.0]]}, "relaxed": {"symbols": ["Sn", "S", "Sn", "S"], "cell": [[3.966142, 0.0, 0.0], [0.0, 4.347258, 0.0], [0.0, 0.0, 16.953471]], "positions": [[0.0, 0.215361, 9.953471], [1.983071, 1.958268, 9.53263], [1.983071, 2.38899, 7.0], [0.0, 4.131897, 7.420841]]}}, "alignment": "type II, with electrons in BiClTe and holes in SnS, 0.58 eV apart", "barriers_from_first_into_second_eV": {"electron": 1.548, "hole": -0.758}, "stack": {"principal_strains": [[0.0181, -0.0083], [0.0086, -0.0171]], "spacing_A": 3.358, "rigid_binding_meV_per_A2": 16.35, "rise_of_second_sheet_by_the_dipole_eV": -0.001, "before_relaxing": {"symbols": ["Cl", "Bi", "Te", "Cl", "Bi", "Te", "Cl", "Bi", "Te", "Cl", "Bi", "Te", "Cl", "Bi", "Te", "Cl", "Bi", "Te", "Cl", "Bi", "Te", "Cl", "Bi", "Te", "Cl", "Bi", "Te", "Cl", "Bi", "Te", "Cl", "Bi", "Te", "Cl", "Bi", "Te", "Cl", "Bi", "Te", "Sn", "S", "Sn", "S", "Sn", "S", "Sn", "S", "Sn", "S", "Sn", "S", "Sn", "S", "Sn", "S", "Sn", "S", "Sn", "S", "Sn", "S", "Sn", "S", "Sn", "S", "Sn", "S", "Sn", "S", "Sn", "S", "Sn", "S", "Sn", "S", "Sn", "S", "Sn", "S", "Sn", "S", "Sn", "S", "Sn", "S", "Sn", "S"], "cell": [[15.290291, 0.0, 0.0], [-7.339797, 13.413441, 0.0], [0.0, 0.0, 24.311781]], "positions": [[-1.521551, 10.661966, 7.0], [-3.246668, 12.381638, 8.623537], [-3.889563, 9.974097, 10.38931], [2.571577, 9.630163, 7.0], [0.84646, 11.349834, 8.623537], [0.203566, 8.942294, 10.38931], [6.664706, 8.598359, 7.0], [4.939588, 10.318031, 8.623537], [4.296694, 7.910491, 10.38931], [10.757834, 7.566556, 7.0], [9.032717, 9.286228, 8.623537], [8.389823, 6.878688, 10.38931], [-0.439329, 6.534753, 7.0], [-2.164446, 8.254425, 8.623537], [-2.80734, 5.846884, 10.38931], [3.6538, 5.50295, 7.0], [1.928683, 7.222622, 8.623537], [1.285789, 4.815081, 10.38931], [7.746928, 4.471147, 7.0], [6.021811, 6.190819, 8.623537], [5.378917, 3.783278, 10.38931], [11.840057, 3.439344, 7.0], [10.11494, 5.159016, 8.623537], [9.472045, 2.751475, 10.38931], [0.642894, 2.407541, 7.0], [-1.082223, 4.127213, 8.623537], [13.565174, 1.719672, 10.38931], [4.736023, 1.375738, 7.0], [3.010906, 3.095409, 8.623537], [2.368011, 0.687869, 10.38931], [8.829151, 0.343934, 7.0], [7.104034, 2.063606, 8.623537], [-0.878657, 13.069506, 10.38931], [5.582483, 12.725572, 7.0], [11.197163, 1.031803, 8.623537], [3.214471, 12.037703, 10.38931], [-5.61468, 11.693769, 7.0], [0.0, 0.0, 8.623537], [7.3076, 11.0059, 10.38931], [2.688036, 12.354905, 14.35831], [3.206371, 9.781936, 14.779151], [3.580065, 9.560438, 17.311781], [6.086023, 10.34083, 16.89094], [6.459718, 10.119331, 14.35831], [6.978052, 7.546363, 14.779151], [7.351747, 7.324864, 17.311781], [9.857705, 8.105256, 16.89094], [10.231399, 7.883758, 14.35831], [10.749734, 5.310789, 14.779151], [11.123428, 5.089291, 17.311781], [-1.660905, 5.869683, 16.89094], [-3.071268, 11.237118, 14.35831], [-2.552934, 8.66415, 14.779151], [-2.179239, 8.442651, 17.311781], [0.326719, 9.223043, 16.89094], [0.700413, 9.001545, 14.35831], [1.218747, 6.428576, 14.779151], [1.592442, 6.207078, 17.311781], [4.0984, 6.98747, 16.89094], [4.472094, 6.765971, 14.35831], [4.990429, 4.193003, 14.779151], [5.364123, 3.971504, 17.311781], [7.870081, 4.751896, 16.89094], [8.243776, 4.530398, 14.35831], [8.76211, 1.957429, 14.779151], [9.135804, 1.735931, 17.311781], [11.641762, 2.516323, 16.89094], [12.015457, 2.294824, 14.35831], [5.193994, 13.135297, 14.779151], [5.567689, 12.913798, 17.311781], [15.413444, 0.280749, 16.89094], [-1.287211, 5.648184, 14.35831], [-0.768876, 3.075216, 14.779151], [-0.395182, 2.853718, 17.311781], [2.110776, 3.634109, 16.89094], [2.484471, 3.412611, 14.35831], [3.002805, 0.839643, 14.779151], [3.3765, 0.618144, 17.311781], [5.882458, 1.398536, 16.89094], [6.256152, 1.177038, 14.35831], [-0.56531, 12.01751, 14.779151], [-0.191616, 11.796011, 17.311781], [2.314342, 12.576403, 16.89094], [-6.84295, 13.472691, 14.35831], [8.965676, 10.899723, 14.779151], [9.33937, 10.678225, 17.311781], [-3.444963, 11.458616, 16.89094]]}, "relaxed": {"symbols": ["Cl", "Bi", "Te", "Cl", "Bi", "Te", "Cl", "Bi", "Te", "Cl", "Bi", "Te", "Cl", "Bi", "Te", "Cl", "Bi", "Te", "Cl", "Bi", "Te", "Cl", "Bi", "Te", "Cl", "Bi", "Te", "Cl", "Bi", "Te", "Cl", "Bi", "Te", "Cl", "Bi", "Te", "Cl", "Bi", "Te", "Sn", "S", "Sn", "S", "Sn", "S", "Sn", "S", "Sn", "S", "Sn", "S", "Sn", "S", "Sn", "S", "Sn", "S", "Sn", "S", "Sn", "S", "Sn", "S", "Sn", "S", "Sn", "S", "Sn", "S", "Sn", "S", "Sn", "S", "Sn", "S", "Sn", "S", "Sn", "S", "Sn", "S", "Sn", "S", "Sn", "S", "Sn", "S"], "cell": [[15.290291, 0.0, 0.0], [-7.339797, 13.413441, 0.0], [0.0, 0.0, 23.823657]], "positions": [[-1.481006, 10.616927, 7.067383], [-3.186411, 12.331929, 8.734198], [-3.869495, 9.889468, 10.403236], [2.599271, 9.551266, 7.010969], [0.889361, 11.304568, 8.653456], [0.196214, 8.885599, 10.354889], [6.731797, 8.399315, 7.032061], [4.997347, 10.274586, 8.542423], [4.317769, 7.970985, 10.375088], [10.760964, 7.413544, 7.025481], [9.07084, 9.20773, 8.622998], [8.415389, 6.871423, 10.451556], [-0.394138, 6.39094, 7.0557], [-2.162431, 8.179654, 8.60101], [-2.825509, 5.846627, 10.429808], [3.704039, 5.337489, 7.122691], [1.957957, 7.166959, 8.633466], [1.301439, 4.858796, 10.499597], [7.718109, 4.315762, 7.13822], [6.048538, 6.116171, 8.732326], [5.420902, 3.777346, 10.59199], [11.899985, 3.351566, 7.12145], [10.121713, 5.087867, 8.703473], [9.541889, 2.731976, 10.537937], [0.755072, 2.417507, 7.134804], [-1.03481, 4.085749, 8.73532], [13.646472, 1.662615, 10.481716], [4.79873, 1.340193, 7.192357], [3.069003, 3.057313, 8.81606], [2.401491, 0.614854, 10.515648], [8.869605, 0.330327, 7.146515], [7.14583, 2.019104, 8.825123], [-0.806681, 12.970701, 10.515144], [5.663573, 12.778715, 7.047922], [11.266577, 1.001483, 8.730191], [3.306084, 11.936291, 10.382566], [-5.495683, 11.637422, 7.076853], [0.085408, -0.024543, 8.663337], [7.341969, 10.973459, 10.343811], [2.591552, 12.422225, 13.863265], [3.181967, 9.831242, 14.209603], [3.557444, 9.614641, 16.755117], [6.058257, 10.393476, 16.340765], [6.366087, 10.14827, 13.787035], [6.934667, 7.56772, 14.150218], [7.329602, 7.368018, 16.69355], [9.821124, 8.151553, 16.264694], [10.221169, 7.946041, 13.725471], [10.717614, 5.355445, 14.108349], [11.075706, 5.147915, 16.66896], [-1.699587, 5.91997, 16.330169], [-3.091651, 11.320063, 13.806848], [-2.567813, 8.729236, 14.159231], [-2.250229, 8.495386, 16.725234], [0.282231, 9.271744, 16.484717], [0.650559, 9.076816, 13.93997], [1.227051, 6.481826, 14.240903], [1.568481, 6.240015, 16.786003], [4.075921, 7.032689, 16.405244], [4.410229, 6.762744, 13.862843], [4.97603, 4.202171, 14.296772], [5.369773, 4.00512, 16.825409], [7.849117, 4.797949, 16.302911], [8.20043, 4.563233, 13.749445], [8.71537, 1.995041, 14.215844], [9.112285, 1.804948, 16.761171], [11.60732, 2.573965, 16.293706], [11.98663, 2.350952, 13.745414], [5.143526, 13.179543, 14.131607], [5.519966, 12.972564, 16.685307], [0.079274, 0.321069, 16.298231], [-1.26107, 5.708896, 13.803661], [-0.783485, 3.121639, 14.157736], [-0.444407, 2.890739, 16.711427], [2.075545, 3.665881, 16.372853], [2.480289, 3.426703, 13.843549], [2.972299, 0.864297, 14.256032], [3.327214, 0.645076, 16.796812], [5.8407, 1.433212, 16.400037], [6.197777, 1.232792, 13.847429], [-0.595722, 12.071921, 14.274646], [-0.238986, 11.860274, 16.824629], [2.274175, 12.633449, 16.426059], [0.461244, 0.100541, 13.755283], [8.913441, 10.935149, 14.117952], [9.271959, 10.718727, 16.671906], [-3.497494, 11.491936, 16.346897]]}}, "run_times": ["HSE06 bands of a free sheet in our DFT code, on 12×12 k-points (3 atoms): 20 s on 16 vCPUs (Intel Xeon).", "HSE06 bands of a free sheet with spin–orbit coupling in our DFT code, on 12×12 k-points (3 atoms): 348 s on 16 vCPUs (Intel Xeon).", "r²SCAN bands of a free sheet with spin–orbit coupling in our DFT code, on 24×24 k-points (3 atoms): 67 s on 16 vCPUs (AMD EPYC).", "relaxation in r²SCAN+rVV10, in our DFT code (87 atoms): 104 s on 16 vCPUs (AMD EPYC).", "single point in r²SCAN+rVV10, in our DFT code, 3 runs (39 to 87 atoms): 16 to 36 s each on 16 vCPUs (AMD EPYC)."]}